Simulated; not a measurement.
{"formula": "CrWO3", "space_group": "P2_1/c", "property": "electronic permittivity and Born charges", "method": {"name": "HSE06 perturbation theory, with the ions held, on the structure from r²SCAN+U (U = 1 eV on Cr and 3 eV on W), in its magnetic order", "program": "dft", "known_error": "In our tests of HSE06 on 15 magnetic insulators, beside four in which it gave no value or didn't finish, the electronic permittivity was typically 6% from the measured one, and no crystal's mean error was much over 10%, except in two compounds of Eu, whose values were 20 and 51% too high, but no tested crystal had a moment on a 4d or 5d metal."}, "notes": ["The indices and the reflectance, at normal incidence, hold well below the gap and above the vibrations, and the polarisability is by Clausius and Mossotti's relation. A single permittivity is a mean over directions, and the single index and the reflectance follow from the mean electronic permittivity. The principal indices are listed lowest first, and the birefringence is their spread.", "Tensors have x along a and y in the plane of a and b, and a Born tensor is that of the atom at its site's listed position, with a row for each direction of the field. An element's sites are numbered in the structure's order.", "The structure's stability wasn't tested in HSE06.", "The values leave out spin–orbit coupling.", "The remaining notes are on the crystal's structure and ground state.", "The gap in r²SCAN+U may be too narrow, but a U on Mo or W can also open a gap in a crystal that is really a metal.", "The magnetic orders were compared without spin–orbit coupling, which is strong on W, and can change which is lowest.", "r²SCAN+U can choose the wrong magnetic order, or give one to a crystal that really has none."], "caution": "Some of these results are doubtful; see the notes after them.", "structure": {"cell": {"a": 5.696, "b": 5.308, "c": 7.491, "beta": 97.8}, "sites": [["Cr", "4e", 0.1031, 0.2483, 0.0734], ["W", "4e", 0.283, 0.7411, 0.2625], ["O", "4e", 0.0685, 0.0749, 0.3329], ["O", "4e", 0.2246, 0.579, 0.5112], ["O", "4e", 0.3951, 0.091, 0.6663]], "relaxed_in": "r²SCAN+U (U = 1 eV on Cr and 3 eV on W)", "starting_structure": "a calculated one from the Open Quantum Materials Database"}, "values": {"electronic_permittivity": 8.41, "refractive_index": 2.9, "principal_refractive_indices": [2.644, 2.792, 3.23], "birefringence": 0.585, "reflectance_below_the_gap": 0.237, "electronic_polarisability_Å3_per_formula_unit": 9.53, "electronic_permittivity_tensor": [[9.96, 0, -1.18], [0, 7.79, 0], [-1.18, 0, 7.46]], "born_charges_e": [{"site": "Cr", "mean": 3.6, "tensor": [[3.77, 0.6, -0.43], [-0.15, 3.47, -0.15], [0.09, 0.17, 3.57]]}, {"site": "W", "mean": 2.85, "tensor": [[3.07, -0.21, 0.39], [0.26, 2.75, 0.26], [-0.04, -0.22, 2.74]]}, {"site": "O1", "mean": -2.16, "tensor": [[-1.72, 0.65, 0.27], [0.29, -2.54, 0.16], [-0.08, 0.38, -2.24]]}, {"site": "O2", "mean": -1.95, "tensor": [[-1.4, 0.28, 0.23], [-0.26, -1.51, 0.11], [-0.1, 0.09, -2.96]]}, {"site": "O3", "mean": -2.34, "tensor": [[-3.73, -1.76, -0.46], [-0.49, -2.18, 0.27], [0.13, 0.92, -1.11]]}]}, "ground_state": {"method": "r²SCAN+U", "program": "dft", "energy_above_hull_meV_per_atom": 266, "magnetic_order": "antiferromagnetic"}, "notes_on_the_results": {"notes": ["Where the gap without exact exchange is narrow or closed, as it is here, HSE06's electronic permittivity can be far off.", "The remaining notes are on the crystal's structure and ground state.", "The crystal's relaxation began in space group R-3c with 10 atoms in the primitive cell, and didn't keep that symmetry.", "The lowest calculated mixture of competing phases rests on the fitted energy of W, with which that metal's compounds are usually off by 0.1 eV for each of its atoms, and seldom by over 0.3. Alloys and other metal-rich compounds of W are left out in r²SCAN+U, and one of them might lower the mixture.", "Against the structure on which the magnetic orders were first compared, the lowest one's relaxation strains the crystal by up to 6.2% and shifts atoms by up to 1.07 Å."]}, "run_times": {"this_property": ["HSE06 single point (40 atoms, 18 k-points, spin-polarised): 65 s on 16 vCPUs (AMD EPYC).", "HSE06 DFPT permittivity and Born charges with their ground state (40 atoms, 18 k-points, further k-points of its own for the field's response, spin-polarised): 12 min on 32 vCPUs (AMD EPYC).", "Together these used 6.8 vCPU-hours."]}}